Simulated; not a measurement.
{"formula": "Sr4AsNTe", "space_group": "Cmcm", "property": "infrared spectrum", "method": {"name": "r²SCAN+rVV10, from the harmonic vibrations at Γ and the Born charges, with the response to a field in r²SCAN", "program": "dft", "known_error": "In our tests of r²SCAN on 200 measured infrared and Raman lines of 41 crystals, half of the frequencies were within 1.6% and nine in ten within 7%, soft ones worst, but no intensity was compared with a measurement."}, "notes": ["Only a few kinds of bond are examined in naming a mode's motion, so it may also stretch others.", "The lines are at their harmonic, transverse frequencies, and a negative one is imaginary. Stability away from Γ wasn't calculated. Intensities are areas, averaged over directions and for a mole of the formula as it's written. A relative one has the largest as 100, and is null where symmetry forbids the line. Brackets give the direction of the field that is absorbed. Only the main shares of the kinetic energy are given.", "The values leave out spin–orbit coupling.", "The remaining notes are on the crystal's structure and ground state.", "Without spin–orbit coupling, a narrow gap in r²SCAN+rVV10 of a compound of Sb, Te, Hg or Tl can be too wide as well as too narrow."], "caution": "Some of these results are doubtful; see the notes after them.", "structure": {"cell": {"a": 7.087, "b": 16.415, "c": 7.089}, "sites": [["Sr", "4c", 0, 0.0802, 0.25], ["Sr", "4c", 0, 0.4059, 0.25], ["Sr", "8d", 0.25, 0.25, 0], ["As", "4c", 0, 0.8861, 0.25], ["N", "4c", 0, 0.2529, 0.25], ["Te", "4c", 0, 0.6067, 0.25]], "relaxed_in": "r²SCAN+rVV10", "starting_structure": "a calculated one from the Alexandria database"}, "values": {"infrared_active_lines": 21, "strongest_line_cm-1": 344, "its_intensity_km_per_mol": 1275, "total_intensity_km_per_mol": 4751, "highest_polar_longitudinal_frequency_cm-1": 410, "lines": [{"frequency_cm-1": -6, "symmetry": "B1u (∥ c)", "relative_intensity": 3, "raman_active": false, "kinetic_energy": "Sr 90%"}, {"frequency_cm-1": 22, "symmetry": "B3u (∥ a)", "relative_intensity": 3, "raman_active": false, "kinetic_energy": "Sr 89%"}, {"frequency_cm-1": 37, "symmetry": "Au", "relative_intensity": null, "raman_active": false, "kinetic_energy": "Sr 100%"}, {"frequency_cm-1": 58, "symmetry": "B1g", "relative_intensity": null, "raman_active": true, "kinetic_energy": "Sr 88%"}, {"frequency_cm-1": 64, "symmetry": "B3g", "relative_intensity": null, "raman_active": true, "kinetic_energy": "Sr 69%, As 29%"}, {"frequency_cm-1": 73, "symmetry": "B1g", "relative_intensity": null, "raman_active": true, "kinetic_energy": "Te 71%, Sr 26%"}, {"frequency_cm-1": 74, "symmetry": "B3g", "relative_intensity": null, "raman_active": true, "kinetic_energy": "Te 62%, Sr 34%"}, {"frequency_cm-1": 74, "symmetry": "B1u (∥ c)", "relative_intensity": 9, "raman_active": false, "kinetic_energy": "Sr 74%, Te 20%"}, {"frequency_cm-1": 75, "symmetry": "B2u (∥ b)", "relative_intensity": 12, "raman_active": false, "kinetic_energy": "Sr 75%, Te 17%"}, {"frequency_cm-1": 78, "symmetry": "B3u (∥ a)", "relative_intensity": 9, "raman_active": false, "kinetic_energy": "Sr 57%, Te 43%"}, {"frequency_cm-1": 88, "symmetry": "B1u (∥ c)", "relative_intensity": 0, "raman_active": false, "kinetic_energy": "Te 49%, As 34%, Sr 16%"}, {"frequency_cm-1": 89, "symmetry": "Au", "relative_intensity": null, "raman_active": false, "kinetic_energy": "Sr 100%"}, {"frequency_cm-1": 90, "symmetry": "B3u (∥ a)", "relative_intensity": 11, "raman_active": false, "kinetic_energy": "Sr 79%"}, {"frequency_cm-1": 92, "symmetry": "B1u (∥ c)", "relative_intensity": 15, "raman_active": false, "kinetic_energy": "Sr 65%, As 33%"}, {"frequency_cm-1": 94, "symmetry": "B1g", "relative_intensity": null, "raman_active": true, "kinetic_energy": "Sr 62%, As 28%"}, {"frequency_cm-1": 95, "symmetry": "B1g", "relative_intensity": null, "raman_active": true, "kinetic_energy": "As 55%, Sr 24%, Te 20%"}, {"frequency_cm-1": 95, "symmetry": "Ag", "relative_intensity": null, "raman_active": true, "kinetic_energy": "Te 60%, Sr 29%"}, {"frequency_cm-1": 98, "symmetry": "B3u (∥ a)", "relative_intensity": 4, "raman_active": false, "kinetic_energy": "As 57%, Te 23%, Sr 20%"}, {"frequency_cm-1": 99, "symmetry": "B3g", "relative_intensity": null, "raman_active": true, "kinetic_energy": "Sr 55%, Te 35%"}, {"frequency_cm-1": 106, "symmetry": "B3g", "relative_intensity": null, "raman_active": true, "kinetic_energy": "As 57%, Sr 42%"}, {"frequency_cm-1": 107, "symmetry": "Ag", "relative_intensity": null, "raman_active": true, "kinetic_energy": "Sr 80%, Te 17%"}, {"frequency_cm-1": 121, "symmetry": "B2u (∥ b)", "relative_intensity": 1, "raman_active": false, "kinetic_energy": "Te 49%, Sr 33%"}, {"frequency_cm-1": 121, "symmetry": "B1u (∥ c)", "relative_intensity": 1, "raman_active": false, "kinetic_energy": "Sr 91%"}, {"frequency_cm-1": 127, "symmetry": "B3u (∥ a)", "relative_intensity": 3, "raman_active": false, "kinetic_energy": "Sr 93%"}, {"frequency_cm-1": 128, "symmetry": "B2u (∥ b)", "relative_intensity": 24, "raman_active": false, "kinetic_energy": "As 69%, Sr 28%"}, {"frequency_cm-1": 134, "symmetry": "Ag", "relative_intensity": null, "raman_active": true, "kinetic_energy": "As 67%, Te 19%"}, {"frequency_cm-1": 148, "symmetry": "Au", "relative_intensity": null, "raman_active": false, "kinetic_energy": "Sr 100%"}, {"frequency_cm-1": 150, "symmetry": "Ag", "relative_intensity": null, "raman_active": true, "kinetic_energy": "Sr 73%, As 21%"}, {"frequency_cm-1": 153, "symmetry": "B2u (∥ b)", "relative_intensity": 4, "raman_active": false, "kinetic_energy": "Sr 93%"}, {"frequency_cm-1": 163, "symmetry": "B2u (∥ b)", "relative_intensity": 2, "raman_active": false, "kinetic_energy": "Sr 99%"}, {"frequency_cm-1": 166, "symmetry": "B3u (∥ a)", "relative_intensity": 3, "raman_active": false, "kinetic_energy": "Sr 93%"}, {"frequency_cm-1": 167, "symmetry": "B1u (∥ c)", "relative_intensity": 4, "raman_active": false, "kinetic_energy": "Sr 94%"}, {"frequency_cm-1": 236, "symmetry": "B2u (∥ b)", "relative_intensity": 0, "raman_active": false, "kinetic_energy": "Sr 100%"}, {"frequency_cm-1": 275, "symmetry": "B2u (∥ b)", "relative_intensity": 64, "raman_active": false, "kinetic_energy": "N 87%", "motion": "stretches Sr–N"}, {"frequency_cm-1": 281, "symmetry": "Ag", "relative_intensity": null, "raman_active": true, "kinetic_energy": "N 93%", "motion": "stretches Sr–N"}, {"frequency_cm-1": 342, "symmetry": "B3u (∥ a)", "relative_intensity": 99, "raman_active": false, "kinetic_energy": "N 92%", "motion": "stretches Sr–N"}, {"frequency_cm-1": 344, "symmetry": "B1u (∥ c)", "relative_intensity": 100, "raman_active": false, "kinetic_energy": "N 92%", "motion": "stretches Sr–N"}, {"frequency_cm-1": 461, "symmetry": "B1g", "relative_intensity": null, "raman_active": true, "kinetic_energy": "N 100%", "motion": "stretches Sr–N"}, {"frequency_cm-1": 463, "symmetry": "B3g", "relative_intensity": null, "raman_active": true, "kinetic_energy": "N 100%", "motion": "stretches Sr–N"}]}, "ground_state": {"method": "r²SCAN+rVV10", "program": "dft", "energy_above_hull_meV_per_atom": 13, "magnetic_order": "none"}, "notes_on_the_results": {"notes": ["By symmetry, the optical modes are 5Ag + 5B1g + 5B3g, seen in Raman spectra alone; 7B1u + 7B2u + 7B3u, seen in infrared spectra alone; and 3Au, seen in neither.", "The second strongest line, at 342 cm⁻¹, is 99% as strong as the strongest, so a small error could make them change places.", "The Born charges, as means over directions and each element's atoms, are 2.40 for Sr, −3.12 for As, −4.06 for N and −2.40 for Te. A line's dipole needn't follow from the mean Born charges, since their principal values run from 1.83 to 2.69 for Sr.", "The lowest vibration at Γ, at 6i cm⁻¹, is too near zero to tell whether the crystal would distort."]}, "run_times": {"this_property": ["r²SCAN+rVV10 finite-difference Γ-point phonons with their ground state, 2 runs (14 atoms): 6.5 min (120 k-points) and 25 min (420 k-points) on 16 vCPUs (Intel Xeon).", "r²SCAN DFPT permittivity and Born charges with their ground state (14 atoms, 120 k-points, further k-points of its own for the field's response): 2.1 min on 16 vCPUs (AMD EPYC).", "Together these used 9.0 vCPU-hours."]}}